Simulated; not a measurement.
{"formula": "YMnO3", "space_group": "P6_3cm", "property": "relaxed structure and ground state", "method": {"name": "LDA", "program": "dft", "in_general": "The crystal is relaxed with density functional theory in a plane-wave PAW code, using LDA, the local density approximation, with spin. DFT starts from a learned potential's guess (PET-MAD or PET-OMat) where that lies near the starting structure, and from the starting structure too where the guess goes far. A few collinear magnetic orders are tried wherever a moment survives, and the relaxation keeps the starting symmetry unless such an order lowers it. All this is at 0 K, for perfectly ordered crystals, without zero-point energy, spin–orbit coupling, a Hubbard U or long-range dispersion forces.", "caveats": ["Its PAW files were made for PBE, and in tests two programs' LDA formation energies typically differed by 0.01 eV per atom, and by 0.02 in oxides."]}, "caution": "Some of these results are doubtful; see the notes after them.", "values": {"volume_Å3_per_atom": 11.67, "density_g_per_cm3": 5.46, "formation_energy_eV_per_atom": -2.905, "band_gap_eV": 0.5, "least_direct_gap_eV": 0.55, "magnetic_order": "antiferromagnetic", "net_spin_moment_μB_per_formula_unit": 0.0, "largest_atomic_spin_moment_μB": 2.91}, "structure": {"cell": {"a": 5.973, "c": 11.336}, "sites": [["Y", "2a", 0, 0, 0], ["Y", "4b", "1/3", "2/3", 0.0494], ["Mn", "6c", 0.3341, 0, 0.2787], ["O", "2a", 0, 0, 0.3], ["O", "4b", "1/3", "2/3", 0.2605], ["O", "6c", 0.3029, 0, 0.1167], ["O", "6c", 0.3624, 0, 0.4406]], "relaxed_in": "LDA", "starting_structure": "a measured one from the Crystallography Open Database", "before_relaxation": {"space_group": "P6_3cm", "cell": {"a": 6.139, "c": 11.407}, "sites": [["Y", "2a", 0, 0, 0], ["Y", "4b", "1/3", "2/3", 0.0408], ["Mn", "6c", 0.3352, 0, 0.2743], ["O", "2a", 0, 0, 0.2961], ["O", "4b", "1/3", "2/3", 0.2557], ["O", "6c", 0.3083, 0, 0.1116], ["O", "6c", 0.3587, 0, 0.4371]]}}, "measured": ["Measured at 293 K: a = 6.139 Å and c = 11.407 Å (Acta Crystallographica C, 2001; COD 2011820). The relaxed volume is 5.9% smaller. In the measured cell, the relaxed fractional coordinates put every atom within 0.06 Å of its measured place."], "notes_on_the_results": {"notes": ["Relaxed YMnO₃: space group P6_3cm, 30 atoms in the primitive cell, 11.67 Å³ per atom, 5.46 g/cm³", "Neighbours: Y1 and Y2 have 7 O at 2.22 to 2.39 Å. Mn has 5 O at 1.84 to 2.01 Å [MnO₅ trigonal bipyramid]. O1 and O2 have 3 Mn at 2.00 to 2.01 Å and 1 Y at 2.27 to 2.39 Å. O3 and O4 have 1 Mn at 1.84 to 1.85 Å and 3 Y at 2.22 to 2.27 Å. The shortest Y–Mn distance is 3.21 Å, Mn–Mn 3.44 Å and Y–Y 3.45 Å.", "Formation energy: −2.905 eV per atom, from hcp Y (space group P6_3/mmc), α-Mn (space group I-43m) and O₂ molecules.", "Magnetism: undecided, since the lowest states are too close to rank with confidence. One has a net moment of 1.3 μB per formula unit, and the results here are for another, which is antiferromagnetic, with no net moment. Spins are opposed in 2/3 of the Mn–Mn pairs at 3.45 Å. The moments within atomic spheres, whose radii are about 0.4 of each atom's shortest bond and so grow with it, are Mn ±2.91 and ±2.76; O1 ±0.03; O2 ±0.03; O3 ±0.04; O4 ±0.04 μB.", "This is the lowest state found from 14 collinear starts. On the structure relaxed from parallel spins, rougher runs with fewer k-points give the states these energies in meV per Mn, by the share of Mn–Mn pairs that are opposed: this order (2/3 at 3.47 Å and 28% at 6.00 Å), −115; 2/3 at 3.47 Å and 2/9 at 6.00 Å, −115; 2/3 at 3.47 Å and 2/3 at 6.00 Å, −106; 4/9 at 3.47 Å and 72% at 6.00 Å, −74; parallel, 0. With each relaxed and with the full k-points, this state lies 118 meV per Mn below parallel spins. The list leaves out further states, from −74 up. In the list, the state at 0 is a metal.", "By our own fit to the orders' energies, the Mn–Mn pairs at 3.47 Å favour opposed spins, yet this order has 1/3 of them parallel. So a non-collinear order, which this search leaves out, is likely to be lower.", "This order shifts atoms by up to 0.01 Å, which is averaged out in the structure above.", "Band gap (LDA): 0.50 eV, indirect, from L to A. The least direct gap is 0.55 eV, at A."]}, "run_times": {"this_calculation": ["LDA single point, 6 runs (30 atoms): from 17 s (75 k-points, light settings) to 44 s (100 k-points, spin-polarised, light settings) on 4 vCPUs (AMD EPYC), summing to 3.3 min.", "LDA single point, 16 runs (spin-polarised): from 10 s (30 atoms, 75 k-points, light settings) to 1.9 min (60 atoms, 54 k-points, light settings) on 16 vCPUs, summing to 13 min.", "LDA relaxation, 4 runs (spin-polarised, 6 steps): from 26 s to 80 s (both of those: 30 atoms, 75 k-points) on 16 vCPUs, summing to 3.5 min.", "LDA single point with band energies, 2 runs (30 atoms, 144 k-points, spin-polarised): 2.1 min (bands at 52 k-points) and 4.8 min (bands at 208 k-points) on 16 vCPUs (Intel Xeon).", "Together these used 6.4 vCPU-hours."]}}